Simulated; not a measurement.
{"formula": "PbO", "space_group": "P4/nmm", "property": "barrier to an ion's migration", "of": {"ion": "Pb", "charge": 2, "mechanism": "vacancy", "path": "the easiest"}, "method": {"name": "HSE06 in a supercell, on paths from nudged elastic bands in the learned potential PET-OMat", "program": "The DFT code, with UPET 0.3.1 and ASE 3.30 for the paths", "known_error": "In our tests on 21 barriers of charged defects in insulators, nearly all of them vacancies, HSE06 missed the measured one by 0.16 eV on average and was too low in 17, where r²SCAN missed by 0.13 eV."}, "notes": ["The barrier is the least energy, above the lowest form of one isolated vacancy, at which the hops that were found join into an endless path. The energy to make the vacancy, its binding to other defects, and zero-point motion are left out.", "The potential's own values and the size corrections come from structures that the learned potential PET-OMat relaxed and DFT didn't. The potential was trained on PBE, and has no notion of charge.", "Each energy has its own size correction, for the strain between the defect and its periodic copies, which the potential finds in a cell of 320 atoms. By a sum over point charges, the charge's interaction with its copies makes the barrier too high by about 0.7 eV divided by the static permittivity, which wasn't calculated.", "HSE06 samples the supercell's whole zone with one special k-point.", "Within one search, any second potential only recalculates the energies, with no atom moved, and its figures aren't given here.", "The search follows a limited number of forms and hops, and can miss a lower path.", "Fixed settings of the search for hops, unless a run says otherwise: BFGS relaxes the defect's forms to 0.015 eV/Å or for 150 steps, whichever comes first. A band starts with 5 to 9 images between its ends, and has springs of 1 eV/Å² and the improved tangent. FIRE moves it to 0.3 eV/Å or for 25 steps, and then, with its top image climbing and looser limits for the others, to 0.04 eV/Å or for 80 steps. A band that passes a resting place is split there. A top image that hasn't settled is then moved on its own, by BFGS. A hop is given up if its ends relax to other places, if over 0.12 eV/Å is left on its top image, or if an atom jumps over 2.2 Å between images. In a larger cell BFGS relaxes each form and saddle to 0.01 eV/Å or for 110 steps, with a saddle kept from moving along its band. Any band still running 120 minutes into the search is stopped, and so is any relaxation at 180 minutes.", "Fixed settings of DFT's correction of a hop: it takes up to 10 quasi-Newton steps, which start from the potential's force constants and move no atom over 0.2 Å. They end once the next is predicted to change the energy by under 0.02 eV, or 0.06 after the last that is allowed, and that change is added. A saddle whose first forces reach 0.15 eV/Å (rms) is also tested by a step off it, if any step is left. HSE06 takes its own such steps after the semilocal functional's, from that one's geometry and force constants wherever it has settled the cell.", "The values leave out spin–orbit coupling.", "The remaining notes are on the crystal's structure and ground state.", "The gap in r²SCAN+rVV10 is typically 20 to 30% too narrow, by our tests."], "values": {"barrier_eV": 1.09, "path_crosses_the_crystal": "in the ab plane", "hops_calculated_in_DFT": [{"between": "two Pb sites", "length_Å": 3.98, "direction": "along a", "saddle_above_the_lowest_form_eV": 1.09}], "neighbours_of_the_moving_ion": {"at_the_limiting_saddle": "3 O at 2.12 to 2.44 Å and 3 Pb at 3.08 to 3.53 Å", "nearest_other_atom_there": "O at 3.17 Å", "nearest_O_when_it_is_on_its_lattice_site": "4 at 2.32 Å"}, "size_correction_in_the_barrier_eV": -0.12, "by_the_learned_potential_alone": {"barrier_eV": 0.86, "energies_along_the_limiting_hop_without_size_correction_eV": [0.0, 0.04, 0.17, 0.68, 0.98, 0.66, 0.14, 0.03, 0.0], "limiting_hop_bows_by_Å": 0.5}}, "structure": {"origin_choice": 2, "cell": {"a": 3.979, "c": 5.012}, "sites": [["Pb", "2c", 0.25, 0.25, 0.2363], ["O", "2a", 0.75, 0.25, 0]], "relaxed_in": "r²SCAN+rVV10", "starting_structure": "a measured one from the Crystallography Open Database"}, "ground_state": {"method": "r²SCAN+rVV10", "program": "dft", "energy_above_hull_meV_per_atom": 0, "magnetic_order": "none"}, "notes_on_the_results": {"notes": ["The supercell has 64 atoms and repeats every 11.3 Å, with the crystal's lattice held. The vacancy is made by removing Pb²⁺, against a uniform background charge, so no polaron goes with it. The lattice is r²SCAN+rVV10's, and HSE06's own could give another barrier. Nothing is added to HSE06 for the dispersion forces that the ground state's method has. PET-MAD was tried first, but didn't reach the saddle of a hop that might decide the barrier. The potential has no notion of charge, so its own energies may be those of another charge.", "For comparison, r²SCAN+rVV10 by the DFT code puts the limiting saddle 1.09 eV above the same form of the vacancy, with the same correction for the cell's size, where HSE06 has 1.09.", "On the vacancy as r²SCAN+rVV10 had relaxed it, HSE06 found forces of 0.20 eV/Å (rms), and took 1 step, which moved atoms by up to 0.04 Å. On the saddle as r²SCAN+rVV10 had relaxed it, HSE06 found forces of 0.20 eV/Å (rms), and took 5 steps, which moved atoms by up to 0.23 Å.", "HSE06's barrier was sought only for the easiest path. In the semilocal functional, the easiest path takes 1.09 eV, and joining hops into one network in all three directions takes 2.09 eV without a size correction, by a calculation that rests partly on structures which only the potential relaxed."]}, "run_times": {"this_property": ["HSE06 single point, 9 runs: from 6 s (4 atoms, 64 k-points) to 63 s (63 atoms, 1 k-point, charged cell) on 16 vCPUs (AMD EPYC), summing to 7.4 min.", "r²SCAN+rVV10 single point, 5 runs: from 4 s (4 atoms, 64 k-points) to 26 s (63 atoms, 1 k-point, charged cell) on 4 vCPUs (AMD EPYC), summing to 99 s.", "The learned potential PET-MAD, relaxations and nudged elastic bands for a vacancy's hops (63 atoms, at least 3 paths, minima and saddles relaxed again with 319 atoms): 9.0 min on 16 vCPUs (AMD EPYC).", "The learned potential PET-OMat, relaxations and nudged elastic bands for a vacancy's hops (63 atoms, at least 4 paths, minima and saddles relaxed again with 319 atoms): 3.9 min on 16 vCPUs (Intel Xeon).", "The learned potential PET-OMat, finite-difference Hessian to precondition DFT's steps, 2 runs (63 atoms): 34 to 36 s each on 4 vCPUs (AMD EPYC).", "Together these used 5.6 vCPU-hours."]}}